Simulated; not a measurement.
{"formula": "AgGeTe3", "space_group": "Cc", "property": "refractive index and optical absorption", "method": {"name": "r²SCAN+rVV10 by independent particles, moved to HSE06's gap, without excitons, local fields, phonons or spin–orbit coupling", "program": "dft", "known_error": "In our tests on 54 crystals with direct gaps over 1.2 eV, it missed the refractive index measured below the gap by 3% on average, while Abbe numbers were about a quarter too high, and absorption near the edge was often only half the measured."}, "notes": ["Local fields, which are strong in a molecule or a molecular ion, would lower the index most along its bonds, and can halve the birefringence. If p, d or f levels of Te form a band edge, spin–orbit coupling mixes them, which can brighten a weak or forbidden transition, though not one that parity forbids.", "The onsets share the error of HSE06's gap. In our tests on 80 compounds of Cu or Ag, HSE06 missed the measured gap by 0.35 eV on average, and was usually too narrow.", "The remaining notes are on the crystal's structure and ground state.", "r²SCAN+rVV10 puts Cu's and Ag's filled d levels too high, so such a compound's gap is typically 0.6 to 1.1 eV too narrow, and can close.", "With spin–orbit coupling a gap in r²SCAN+rVV10 is usually too narrow, so it needn't be nearer the real one than the gap without."], "caution": "Some of these results are doubtful; see the notes after them.", "values": {"refractive_index_at_long_wavelengths": 3.6, "electronic_permittivity": 13.0, "refractive_index_at_589_nm": 4.19, "refractive_index_at_589_nm_by_polarisation": {"at 34° from c": 4.42, "along b": 4.03, "at 24° from a": 4.26}, "birefringence_at_long_wavelengths": 0.591, "birefringence_at_589_nm": 0.385, "abbe_number": null, "onset_of_direct_absorption_at_1_per_μm_eV": 1.4, "onset_above_band_gap_eV": 0.23, "onset_of_direct_absorption_at_10_per_μm_eV": 1.55, "direct_absorption_at_589_nm_per_μm": 39, "efficiency_of_an_ideal_solar_cell_0.5_μm_thick_by_direct_absorption_percent": 26.6}, "structure": {"cell": {"a": 7.287, "b": 12.81, "c": 13.409, "beta": 99.98}, "sites": [["Ag", "4a", 0, 0.0179, 0], ["Ag", "4a", 0.1588, 0.1795, 0.2516], ["Ge", "4a", 0.0095, 0.3044, 0.4962], ["Ge", "4a", 0.1515, 0.149, 0.7499], ["Te", "4a", 0.0166, 0.3315, 0.6897], ["Te", "4a", 0.1127, 0.4707, 0.4084], ["Te", "4a", 0.1495, 0.2051, 0.9386], ["Te", "4a", 0.2194, 0.1505, 0.4666], ["Te", "4a", 0.433, 0.4941, 0.6964], ["Te", "4a", 0.4947, 0.1234, 0.7135]], "relaxed_in": "r²SCAN+rVV10", "starting_structure": "a guess, made by putting other elements into another crystal's structure, and relaxing or resizing it with learned potentials"}, "ground_state": {"method": "r²SCAN+rVV10", "program": "dft", "energy_above_hull_meV_per_atom": 3, "magnetic_order": "none"}, "notes_on_the_results": {"notes": ["Every transition is moved up by 0.40 eV, which makes the least direct gap 1.37 eV, as in HSE06. The band gap in HSE06 is 1.17 eV, and without phonons nothing is absorbed between the two.", "The transition across r²SCAN+rVV10's least direct gap, at Γ, is weak: its Kane energy 2|p|²/m is 0.04 eV, as a mean over polarisations. The first transition at that point whose mean Kane energy is 1 eV or more lies 0.33 eV higher.", "The polarisations' onsets lie close together: their spread, from where one reaches 1 per μm to where all do, is 0.03 eV.", "Up to 8 eV, the mean ε₂, smoothed by 0.1 eV, has peaks of 16 at 2.2 eV and 11 at 4.4 eV.", "Light of 589 nm lies above the direct gap, so the index there is the real part of a complex one, which we haven't tested and which can change fast with the wavelength. The mean index doesn't rise from 656 nm to 486, where it is 4.33 and 3.27, so it has no Abbe number.", "Sunlight (AM1.5G) offers 41.3 mA/cm² above the band gap of 1.17 eV, of which a film 500 nm thick on a mirror, with no reflection at its front, absorbs 33.0 by direct transitions. With only the radiative loss of a perfect absorber with that gap, a film's efficiency would be 26.6%.", "Spin–orbit coupling, which is left out, narrows the least direct gap by 0.20 eV, and may move the onsets by as much.", "The remaining notes are on the crystal's structure and ground state.", "The ground state's band edges weren't searched for again with spin–orbit coupling, so its gap with that may be too wide."]}, "run_times": {"this_property": ["HSE06 single point with band energies (20 atoms, 30 k-points, bands at 8 k-points): 91 s on 32 vCPUs (AMD EPYC).", "HSE06 single point (20 atoms, 30 k-points): 50 s on 32 vCPUs (AMD EPYC).", "r²SCAN+rVV10 single point with independent-particle optics (20 atoms, 60 k-points, 30-point k-mesh for the optics, 270 bands, k·p interpolation between the k-points): 67 s on 16 vCPUs (AMD EPYC).", "r²SCAN+rVV10 single point with independent-particle optics (20 atoms, 60 k-points, 1 k-point for the optics, 32 empty bands): 72 s on 16 vCPUs (AMD EPYC).", "Together these used 1.9 vCPU-hours."]}}